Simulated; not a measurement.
{"property": "migration barrier, by several methods", "host": "In2O3", "host_structure": "bixbyite", "defect": "interstitial Ca", "charge": 2, "unpaired_electrons": 0, "definition": "The highest point of the lowest path that was found on which the guest can travel without end in at least one direction, counted from the defect's lowest form (a form is a relaxed local minimum), at a fixed charge and spin. As for diffusion in equilibrium, the path needn't pass through that form, though a guest that starts there has to get out of it first. The guest may take a host atom's site while that atom stays beside it (within 3.3 Å for the lowest form, unless the path has a lower one, and about 4.7 Å on the way, or 0.3 Å more in the larger cell). It leaves out the energy to form the defect, and any trapping at others. That path is r²SCAN's, for travel in all three dimensions. Only this charge was tried. It needn't be the stable one at a given Fermi level.", "in_every_method": "The structures are r²SCAN's, in fixed supercells on the host's r²SCAN lattice, and the other methods' values are at those. A method shares the doubts of those that it builds on. There is no zero-point, thermal or spin–orbit term, and the two functionals have no added dispersion term. The values are for supercells with no spin polarisation, and a state with opposite moments on two parts of the defect can be lower. A charged cell has a uniform background, and no correction, which would nearly cancel in a barrier.", "check_against_measurements": "The only measured barriers of interstitials in oxides were of H, Li and He in TiO₂, SnO₂ and In₂O₃. The methods agreed far better with each other than with those. The search can miss a lower form or path, which no later method would mend, and a measured barrier can include trapping or be along a harder direction.", "methods": [{"method": "r²SCAN", "program": "dft", "how": "Plane-wave PAW DFT, on the host's r²SCAN lattice, with the supercell fixed and all atoms free. Forms were relaxed from many starts and joined by climbing-image elastic bands, in r²SCAN at 420 eV, in 80 sites with one mean-value k-point. The search then went on from its low forms and hops in 320 sites with one mean-value k-point. In all it took 122 relaxations and 69 bands in r²SCAN. r²SCAN's barrier is from single points on the deciding structures, at 520 eV with 2×2×2 k-points. Those runs were made earlier, and aren't among the times below.", "known_error": "It missed 5 measured barriers in oxides by 0.42 eV on average (at worst 1.16 too low).", "barrier_eV": 1.43}, {"method": "HSE06", "program": "dft", "how": "r²SCAN's value, plus the change from r²SCAN to HSE06 in self-consistent single points, in 80 sites at 520 eV with one mean-value k-point.", "known_error": "It missed 5 measured barriers in oxides by 0.44 eV on average (at worst 1.17 too low).", "barrier_eV": 1.34}, {"method": "RPA+ on r²SCAN's orbitals", "program": "dft", "how": "r²SCAN's value, plus the change from r²SCAN to exact exchange with random-phase correlation and a local short-range correction, evaluated once on r²SCAN's orbitals. That is for the whole cell of 80 sites at 500 eV, without the cores' correlation, at the one k-point (½, ½, 0).", "known_error": "It missed 5 measured barriers in oxides by 0.47 eV on average (at worst 1.16 too low). Another k-point moved its change by up to 0.24 eV in a test with a small gap, and by 0.03 or less in four others.", "barrier_eV": 1.48, "each_run_with_its_scf": ["20.9 minutes on 32 vCPUs, with 21 GiB", "19.3 minutes on 32 vCPUs, with 21 GiB"]}, {"method": "RPA+ on HSE06's orbitals", "program": "dft", "how": "HSE06's value, plus the change from HSE06 to exact exchange with random-phase correlation and a local short-range correction, evaluated once on HSE06's orbitals. That is for the whole cell of 80 sites at 500 eV, without the cores' correlation, at the one k-point (½, ½, 0).", "known_error": "It missed 5 measured barriers in oxides by 0.47 eV on average (at worst 1.16 too low). Other k-points moved its change by up to 0.05 eV in five hops in Si and Ge.", "barrier_eV": 1.45, "each_run_with_its_scf": ["21.7 minutes on 32 vCPUs, with 29 GiB", "28.0 minutes on 32 vCPUs, with 29 GiB"]}, {"method": "CCSD(T) embedded in RPA+", "program": "dft", "how": "The value in RPA+ on HSE06's orbitals, plus the change when coupled cluster with singles, doubles and perturbative triples replaces it for 56 electrons on and around 1 Ca and 6 O, in the same cell and at the same k-point. It keeps about 8 to 11 virtual natural orbitals for each occupied one, with an MP2 correction for more. The rest of the crystal stays in RPA+.", "known_error": "It missed 5 measured barriers in oxides by 0.46 eV on average (at worst 1.13 too low). A larger region or more virtual orbitals moved it by up to 0.03 eV in five simple closed-shell hops.", "barrier_eV": 1.45, "each_run_with_its_scf_and_rpa": ["60.6 minutes on 32 vCPUs, with 39 GiB", "56.4 minutes on 32 vCPUs, with 39 GiB"]}], "warnings_in_those_runs": {"correlation_precision": "With these settings, the correlated method runs partly below double precision."}, "structures": {"about": "r²SCAN's places in the smaller cell, in Å, of the atoms near the change, at the minimum and then at the saddle, where like atoms are paired by nearness. The saddle needn't lie beside the minimum, so the arrows needn't show a single hop, and an atom's periodic image may be nearer to the guest than the place that is shown. A star marks CCSD(T)'s region.", "unit_cell_ang": [[10.157, 0.0, 0.0], [0.0, 10.157, 0.0], [0.0, 0.0, 10.157]], "supercell_ang": [[0.0, 10.157, 0.0], [10.157, 0.0, 0.0], [0.0, 0.0, -10.157]], "atoms": ["Ca* 0.00 0.00 0.00 → -1.02 -0.94 -0.77", "O* -2.24 0.06 -0.11 → -2.56 0.35 -0.34", "O* -0.32 0.09 -2.29 → -0.37 0.19 -2.44", "O* 0.11 -2.24 -0.05 → 0.36 -2.46 -0.11", "O* 0.05 0.11 2.24 → -0.07 -0.01 2.17", "O* 0.09 2.29 0.32 → 0.02 2.31 0.30", "O* 2.29 -0.32 -0.08 → 2.35 -0.34 -0.06", "O -2.68 -2.76 0.29 → -2.50 -2.55 0.35", "O -2.67 -2.24 -2.44 → -2.54 -2.17 -2.33", "In 1.45 -1.48 -1.75 → 1.58 -1.47 -1.63", "In 1.75 1.45 1.48 → 1.55 1.22 1.28", "In -1.48 1.75 -1.44 → -1.36 1.87 -1.33", "In -1.59 -1.59 1.59 → -1.53 -1.58 1.92", "In -1.26 -3.49 -1.27 → -1.14 -3.68 -1.30", "O 0.11 -2.72 -2.85 → 0.15 -2.64 -2.82", "In -3.84 -1.28 -0.93 → -3.96 -1.25 -0.93", "In -1.27 -1.27 -3.79 → -1.23 -1.26 -3.89"]}, "run_times": ["r²SCAN single point, in the DFT code, 2 runs (81 atoms): 7 to 8 s each on 16 vCPUs (AMD EPYC).", "HSE06 single point, in the DFT code, 2 runs (81 atoms): 39 to 41 s each on 16 vCPUs (AMD EPYC).", "RPA+ single point on r²SCAN's orbitals, in the DFT code, 2 runs (81 atoms): 1,157 to 1,257 s each on 32 vCPUs (AMD EPYC).", "RPA+ single point on HSE06's orbitals, in the DFT code, 2 runs (81 atoms): 1,301 to 1,679 s each on 32 vCPUs (AMD EPYC).", "CCSD(T) within RPA+ single point on HSE06's orbitals, in the DFT code, 2 runs (81 atoms): 3,388 to 3,640 s each on 32 vCPUs (AMD EPYC)."]}